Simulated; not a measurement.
{"formula": "FrNiCoF6", "space_group": "Imma", "property": "magnetic ground state among collinear orders", "method": {"name": "r²SCAN+U (U = 2.4 eV on Ni and 2.3 eV on Co)", "program": "dft", "known_error": "On oxides and halides with a U in our tests, it told rightly whether a magnet has a net moment or is an antiferromagnet in 158 of 184, missed measured ordered moments by 0.3 μB on average, and gave an order to 10 of 11 that really have none."}, "notes": ["The moments are spins alone, and a site's is that within a sphere whose radius is about 0.4 of its atom's shortest bond.", "A label such as F1 counts that element's sites, in the structure's order.", "The values with spin–orbit coupling rest on a further run, with no atom moved and the spins started along c. All the others leave it out.", "Nearly all the compounds of Fr from which the hull is built are copies of like elements' compounds, so a missing competing phase is likelier than usual.", "In our tests on five chlorides and bromides, the gap in r²SCAN with a U was up to 1.5 eV too narrow. We have tested no fluoride, whose gap may be several eV too narrow."], "caution": "Some of these results are doubtful; see the notes after them.", "structure": {"cell": {"a": 7.336, "b": 7.313, "c": 10.282}, "sites": [["Fr", "4e", 0, 0.25, 0.6295], ["Ni", "4a", 0, 0, 0], ["Co", "4c", 0.25, 0.25, 0.25], ["F", "4e", 0, 0.25, 0.3183], ["F", "4e", 0, 0.25, 0.9296], ["F", "16j", 0.1956, 0.0619, 0.1292]], "relaxed_in": "r²SCAN+U (U = 2.4 eV on Ni and 2.3 eV on Co)", "starting_structure": "a guess, made by putting other elements into another crystal's structure, with its cell estimated from like compounds, by learned potentials and a fit to DFT's volumes"}, "values": {"magnetic_order": "ferrimagnetic", "kind_of_order_is_decided_in_this_method": true, "net_moment_μB_per_formula_unit": 2.0, "magnetisation_T": 0.17, "site_moments_μB": {"Ni": -1.71, "Co": 3.13, "F1": 0.14, "F2": -0.05, "F3": 0.09}, "with_spin_orbit": {"sizes_of_spin_moments_μB": {"Ni": 1.71, "Co": 3.13}, "net_spin_moment_μB_per_formula_unit": 2.0}, "without_it_on_the_same_k_points": {"sizes_of_spin_moments_μB": {"Ni": 1.71, "Co": 3.13}, "net_spin_moment_μB_per_formula_unit": 2.0}, "list_of_orders": [{"order": "the ground state's order (spins opposed in all of the Co–Ni pairs at 3.65 Å, none of the Ni–Ni pairs at 3.66 Å, none of the Co–Co pairs at 3.68 Å and none at 6.30 Å)", "energy_meV_per_magnetic_atom": -58}, {"order": "spins opposed in 3/4 of the Co–Ni pairs at 3.65 Å, half of the Ni–Ni pairs at 3.66 Å, half of the Co–Co pairs at 3.68 Å and half at 6.30 Å", "energy_meV_per_magnetic_atom": -51}, {"order": "spins opposed in half of the Co–Ni pairs at 3.65 Å, all of the Ni–Ni pairs at 3.66 Å, all of the Co–Co pairs at 3.68 Å and all at 6.30 Å", "energy_meV_per_magnetic_atom": -47}, {"order": "parallel spins", "energy_meV_per_magnetic_atom": 0}]}, "ground_state": {"method": "r²SCAN+U", "program": "dft", "energy_above_hull_meV_per_atom": 0}, "notes_on_the_results": {"notes": ["By their coarse meshes of k-points, the list's energies can be several meV off.", "Spins are opposed in all of the Co–Ni pairs at 3.65 Å and in none of the Ni–Ni pairs at 3.66 Å.", "This is the lowest state found from 12 collinear starts. The list's distances and energies, per Ni or Co atom, are from rougher runs with fewer k-points, on the structure relaxed from parallel spins. With the two compared states relaxed and with the full k-points, this state lies 61 meV per Ni or Co atom below parallel spins. The list leaves out further states, from −45 up.", "The electrons with a U may settle in several states, and this is the lowest that a search found in this cell."]}}